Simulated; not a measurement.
{"formula": "Pa2CHTe2", "space_group": "Ibam", "property": "relaxed structure and formation energy", "method": {"name": "r²SCAN", "program": "dft", "known_error": "On compounds of Pa to Cm in our tests, with or without rVV10, it missed over 50 measured formation enthalpies by 0.07 to 0.08 eV per atom and 147 volumes by 2.2% on average. Its competing phases and elements may have used any of our builds. Put on one zero, their energies agreed within 0.13 meV per atom in nine of ten, but about one magnetic run in fifty ended in another state."}, "notes": ["A learned potential took the relaxation's first steps, and DFT finished it. No distortion of lower symmetry was looked for, except any that an order of spins or orbitals brings, so the crystal may be unstable against one.", "The values with spin–orbit coupling rest on a further run, with no atom moved and the spins started along c. All the others leave it out. With Pa to Cm we haven't tested the coupling's effect on the formation energy against measurement, and it can differ much between functionals and between programs.", "The hull is built from a list of measured and predicted phases of these elements, in the same method. Most of those were relaxed by a learned potential and then loosely by DFT, which in a few left the potential's cell as it was.", "In our tests the cohesive energies of Th to Cm missed by up to 1 eV per atom.", "The states at the Fermi level are averaged over about 0.1 eV.", "Our list of phases has no other structure of this formula, so none was compared.", "Few compounds of Pa have been made, so a missing competing phase is likelier than usual.", "A partly filled 5f shell has several states in r²SCAN, and a calculation can end in one that is up to 0.1 eV per atom above the lowest, with another gap and another ranking of the magnetic orders. In our tests, r²SCAN's volumes for metals with moments on uranium, plutonium or americium ran from 6% too small to 15% too large.", "Protactinium has no stable isotope, so this crystal is radioactive.", "DFT can miss strong correlation in the 5f bands of protactinium, so the real states at the Fermi level may be quite different.", "r²SCAN can give a metal moments that are too large, or that the real one lacks, and can choose the wrong order."], "caution": "Some of these results are doubtful; see the notes after them.", "structure": {"cell": {"a": 5.766, "b": 14.921, "c": 5.806}, "sites": [["Pa", "8j", 0.2252, 0.0831, 0], ["C", "4a", 0, 0, 0.25], ["H", "4b", 0.5, 0, 0.25], ["Te", "8j", 0.233, 0.3238, 0]], "relaxed_in": "r²SCAN", "before_relaxation": {"source": "a calculated one from the Alexandria database", "space_group": "Ibam", "cell": {"a": 5.748, "b": 14.817, "c": 5.76}, "sites": [["Pa", "8j", 0.2257, 0.0847, 0], ["C", "4a", 0, 0, 0.25], ["H", "4b", 0.5, 0, 0.25], ["Te", "8j", 0.2334, 0.3219, 0]]}}, "values": {"formation_energy_eV_per_atom": -0.857, "energy_above_hull_meV_per_atom": 13, "cohesive_energy_eV_per_atom": 5.4, "band_gap_eV": 0.0, "states_at_fermi_level_per_eV_per_atom": 0.49, "unenhanced_sommerfeld_coefficient_mJ_per_K2_per_mol_of_atoms": 1.16, "density_g_per_cm3": 9.71, "volume_Å3_per_atom": 20.82, "magnetic_order": "ferromagnetic", "kind_of_order_is_decided_in_this_method": false, "net_moment_μB_per_formula_unit": 1.0, "formation_energy_with_spin_orbit_eV_per_atom": -0.872, "band_gap_with_spin_orbit_eV": 0.0, "states_at_fermi_level_with_spin_orbit_per_eV_per_atom": 0.65, "dimensions_of_bonding": 3, "is_polar": false, "nearest_neighbours_Å": {"Pa–C": 2.31, "Pa–H": 2.48, "Pa–Te": 3.16}, "neighbours": {"Pa": "2 C at 2.31 Å (C–Pa–C 78°), 2 H at 2.48 Å, 5 Te at 3.16 to 3.59 Å and 1 Pa at 3.59 Å [1 more Te at 3.88 Å]", "C": "4 Pa at 2.31 Å", "H": "4 Pa at 2.48 Å", "Te": "5 Pa at 3.16 to 3.59 Å"}, "lowest_mixture_of_other_formulas": [{"formula": "Pa2C2Te", "space_group": "I4/mmm", "share_of_atoms": 0.417, "formation_energy_eV_per_atom": -0.82, "structure_is_from": "our own calculations"}, {"formula": "Pa2HTe3", "space_group": "Pnma", "share_of_atoms": 0.25, "formation_energy_eV_per_atom": -0.989, "structure_is_from": "Alexandria"}, {"formula": "PaHTe2", "space_group": "R3m", "share_of_atoms": 0.167, "formation_energy_eV_per_atom": -0.933, "structure_is_from": "OQMD"}, {"formula": "PaH2Te", "space_group": "Pmmn", "share_of_atoms": 0.167, "formation_energy_eV_per_atom": -0.755, "structure_is_by_analogy": true}], "energy_above_that_mixture_meV_per_atom": 13}, "notes_on_the_results": {"notes": ["Through its 2 C, 2 H and 5 Te, Pa shares faces with 4 Pa, edges with 8 Pa, and corners with 4 Pa.", "The strongest bonds, judged by their lengths, form a three-dimensional network, which would be layers without the Pa–Te bonds of 3.59 Å or more.", "The formation energy is relative to tetragonal Pa, graphite, H₂ molecules and trigonal Te.", "The moments on protactinium are the spins alone, without the orbital moment, which opposes the spin and is usually as large or larger. The real moments on protactinium, and their order, may be quite different, and in many such metals they vanish.", "The magnetic order is undecided, since the lowest states are too close to rank with confidence.", "Spin–orbit coupling's change in the states at the Fermi level is so large that it may come from a sharp peak in the density of states, and is then unreliable."]}, "run_times": {"relaxation_and_ground_state": ["The learned potential PET-MAD, first guess at the structure, which DFT may not use (12 atoms): 16 s on 4 vCPUs (AMD EPYC).", "r²SCAN single point, 2 runs (12 atoms): 18 s (36 k-points, spin-polarised) and 21 s (200 k-points, light settings) on 4 vCPUs (Intel Xeon).", "r²SCAN single point, 16 runs (spin-polarised): from 7 s (12 atoms, 200 k-points, light settings) to 89 s (24 atoms, 128 k-points, light settings) on 16 vCPUs, summing to 8.1 min.", "r²SCAN relaxation (12 atoms, 160 k-points, spin-polarised, 6 steps): 12 s on 16 vCPUs (AMD EPYC).", "r²SCAN single point (12 atoms, 200 k-points, spin-polarised, light settings): 1.7 min on 16 vCPUs (Intel Xeon).", "r²SCAN single point with band energies, 2 runs (12 atoms, 392 k-points, spin-polarised): 20 s (bands at 169 k-points) and 28 s (bands at 4 k-points) on 16 vCPUs.", "r²SCAN single point with density of states (12 atoms, 75 k-points, 600-point k-mesh for the density of states, spin-polarised): 28 s on 16 vCPUs (Intel Xeon).", "r²SCAN+SOC single point with density of states (12 atoms, 75 k-points, 600-point k-mesh for the density of states): 70 s on 16 vCPUs (Intel Xeon).", "Together these used 3.4 vCPU-hours."]}}